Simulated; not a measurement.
{"formula": "Ba2BiSb2", "space_group": "Immm", "property": "Mössbauer parameters", "of": {"nucleus": "121Sb"}, "method": {"name": "r²SCAN+rVV10", "program": "dft", "known_error": "In our tests its isomer shifts missed 16 measured ones by 0.5 mm/s on average, and its quadrupole couplings missed 83 measured ones of various elements, three of them Sb's, by 10% in the median."}, "notes": ["The parameters are for atoms at rest. The coupling is eQVzz, for a tabulated quadrupole moment Q of −543 mb (Stone, IAEA, INDC(NDS)-0833, 2021).", "The isomer shift is against InSb, from the density at the nucleus by a straight line that is fitted to measured shifts. In our tests that line put InSb itself at +0.47 mm/s, and not at zero. How well it ranks similar crystals hasn't been tested.", "Spin–orbit coupling is left out, which can move the gradients at and beside Bi and Sb. In our tests it moved some heavy elements' by next to nothing, and Bi's in Bi₂Se₃ by over half.", "Where the asymmetry is near 1, the signs and Vzz's axis say little."], "structure": {"cell": {"a": 4.771, "b": 7.622, "c": 10.057}, "sites": [["Ba", "4i", 0, 0, 0.2796], ["Bi", "2b", 0, 0.5, 0.5], ["Sb", "4g", 0, 0.2982, 0]], "relaxed_in": "r²SCAN+rVV10", "starting_structure": "a measured one from the Crystallography Open Database"}, "values": {"sites": {"Sb": {"isomer_shift_mm_per_s": -0.62, "quadrupole_coupling_mm_per_s": -14.83, "Vzz_1e21_V_per_m2": 33.8, "asymmetry": 0.96, "Vzz_axis": "along b (towards a neighbouring Sb)"}}}, "ground_state": {"method": "r²SCAN+rVV10", "program": "dft", "energy_above_hull_meV_per_atom": 0, "magnetic_order": "none"}, "notes_on_the_results": {"notes": ["By Löwdin's projections, Sb's valence shell holds 1.62 s and 3.60 p electrons, of which the p orbital along the axis of Vzz holds 0.96 electrons, and the two across it 1.32 each on average. These counts move charge from anions to cations, so they compare only between sites with like neighbours, and to about 0.03 electron. They can explain a change of tens of percent in a gradient, but no smaller one. In a few test crystals an s electron was worth about −19 mm/s of shift, and a p electron +1."]}, "run_times": {"this_property": ["r²SCAN+rVV10 single point with electric field gradients, 2 runs (5 atoms): 7 s (1,215 k-points) and 11 s (2,304 k-points) on 16 vCPUs (AMD EPYC).", "r²SCAN+rVV10 single point (5 atoms, 540 k-points): 13 s on 4 vCPUs (AMD EPYC).", "Together these used 5.7 vCPU-minutes."]}}